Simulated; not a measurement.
{"formula": "NiRhPtZn", "space_group": "I-4m2", "property": "optical response and colour of a metal", "method": {"name": "r²SCAN", "program": "dft", "known_error": "In our tests on 21 metals, its reflectance near 633 nm missed the measured one by 4 percentage points in the median, but by 19 to 28 in copper, TiN and AuAl₂, and in an earlier test by 38 in VN."}, "notes": ["The spectrum is that of independent particles, without local fields or spin–orbit coupling. The free electrons' damping isn't calculated, but taken as 0.1 eV. The transitions between bands are smeared by 0.1 eV, and their lifetimes, which would smooth peaks and dips, are left out.", "A reflectance is a flat surface's at normal incidence, and the colour is that of its mirror reflection in daylight. They and ε are means over polarisations. The film is free-standing and has that mean ε, and the sunlight is AM1.5G. The sphere is far smaller than the wavelength, and a value for a range is a mean over photon energy.", "These are the figures of the magnetic order that is given, and can change much with that order. The plasma energy and colour can be far off if the moments are false.", "The lowest plasmon is taken as the first energy at which ε₁ rises through zero with an ε₂ under 2, or under 5 if that zero is sharp.", "The remaining notes are on the crystal's structure and ground state.", "r²SCAN can give a metal moments that are too large, or that the real one lacks, and can choose the wrong order."], "structure": {"cell": {"a": 3.946, "c": 6.821}, "sites": [["Ni", "2a", 0, 0, 0], ["Rh", "2c", 0, 0.5, 0.25], ["Pt", "2d", 0, 0.5, 0.75], ["Zn", "2b", 0, 0, 0.5]], "relaxed_in": "r²SCAN", "starting_structure": "a calculated one from the Alexandria database"}, "values": {"unscreened_plasma_energy_of_free_electrons_eV": 5.73, "least_unscreened_plasma_energy_over_polarisations_eV": 5.66, "polarisation_of_plasmon_and_onset": "none, as they are those of the mean ε", "lowest_plasmon_eV": null, "interband_onset_eV": null, "reflectance_percent": {"450 nm": 58, "550 nm": 66, "633 nm": 64, "650 nm": 64}, "permittivity_at_633_nm": {"ε1": -8.0, "ε2": 27}, "interband_ε2": {"0.5 eV": 40, "0.75 eV": 37, "1 eV": 42, "1.25 eV": 48, "1.5 eV": 31, "2 eV": 26, "3 eV": 14, "5 eV": 6.2}, "plasmonic_quality_−ε1/ε2_at_633_nm": 0.3, "colour_CIELAB": {"L*": 84, "a*": -2, "b*": 6, "C*": 6}, "sunlight_absorbed_by_an_opaque_piece_percent": 34, "daylight_through_a_10_nm_film_percent": 19, "width_of_hyperbolic_range_eV": 0.0, "absorption_of_a_small_sphere_in_water_um2_per_um3": {"400 to 700 nm": 14, "700 to 1350 nm": 3.7}, "mean_interband_ε2_from_800_to_2500_nm": 40}, "ground_state": {"method": "r²SCAN", "program": "dft", "energy_above_hull_meV_per_atom": 42, "magnetic_order": "ferromagnetic"}, "notes_on_the_results": {"notes": ["The free electrons' plasma energy is 5.73 eV (5.7 across c and 5.9 along c). The mean ε₁ first rises through zero at 1.01 eV, but with an ε₂ of 46 that is too damped to count as a plasmon. The mean ε has no plasmon up to 24 eV.", "Up to 8 eV, the mean ε₂ of the transitions between bands has a local peak of 52 at 1.2 eV. It is already over 1 at 0.3 eV, the lowest energy that is looked at, so no onset is given.", "The absorption of a small sphere of it in water has no strong, clear peak between 0.5 and 5 eV, but rises to 83 μm² per μm³ by 5 eV. The sphere's plasmon needs ε₁ near −3.5 and a small ε₂.", "From 6.13 eV to 6.53 eV, ε₁ is negative for one polarisation and positive for another, and that is the widest of several such stretches. But to count as hyperbolic it has to be larger in size than ε₂ in both, and no such range is 0.05 eV wide. Within that stretch it comes nearest at 6.33 eV, where ε is −0.28 + 4.1i across c and 0.31 + 4.5i along c."]}, "run_times": {"this_property": ["r²SCAN single point with independent-particle optics (4 atoms, 4,000 k-points, 68 bands, k·p interpolation between the k-points, spin-polarised): 3.4 min on 4 vCPUs (AMD EPYC)."]}}